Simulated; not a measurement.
{"formula": "Li2In2SiSe6", "space_group": "Cc", "property": "an insulator's gap by GW with its levels iterated, and r²SCAN's screening held", "method": {"name": "evGW₀, starting from the crystal as relaxed in r²SCAN+rVV10", "program": "VASP 6.6.1; our DFT code", "as_run": ["evGW₀, by VASP on top of our DFT code's G₀W₀, on the structure that r²SCAN+rVV10 relaxed in our DFT code, without spin–orbit coupling or phonons. The levels in G are iterated, while the orbitals and the screening stay r²SCAN's."], "by_quantity": ["band gap, least direct gap: evGW₀"], "in_general": "The quasiparticle levels are put back into the Green's function until they reproduce themselves, while the orbitals and the screening stay r²SCAN's. That suits s and p semiconductors, and fails where r²SCAN's bands are poor. Spin–orbit coupling and phonons are left out. On nine simple solids it missed measured gaps, with phonons' effect removed, by 0.1 eV on average and 0.4 at worst. Our DFT code calculates the first step and VASP the further cycles. Our own scripts extrapolate the first step in plane waves and k-points, add the cycles' change, and interpolate onto denser bands.", "caveats": ["Those differ slightly, which adds to the error of any difference between the runs, and can by itself fail a check."]}, "notes": ["evGW₀, by VASP on top of our DFT code's G₀W₀, on the structure that r²SCAN+rVV10 relaxed in our DFT code, without spin–orbit coupling or phonons. The levels in G are iterated, while the orbitals and the screening stay r²SCAN's."], "values": {"band_gap_by_evGW₀_in_eV": 3.16, "least_direct_gap_by_evGW₀_in_eV": 3.16}, "structure": {"cell": {"a": 12.67, "b": 7.368, "c": 12.614, "beta": 109.92}, "sites": [["Li", "4a", 0, 0.1016, 0], ["Li", "4a", 0.2102, 0.3007, 0.6654], ["In", "4a", 0.0222, 0.4035, 0.3127], ["In", "4a", 0.3441, 0.0674, 0.0095], ["Si", "4a", 0.2749, 0.2328, 0.2516], ["Se", "4a", 0.0178, 0.2544, 0.4978], ["Se", "4a", 0.1979, 0.2638, 0.0627], ["Se", "4a", 0.2044, 0.0191, 0.8029], ["Se", "4a", 0.2305, 0.4795, 0.335], ["Se", "4a", 0.3959, 0.2364, 0.6222], ["Se", "4a", 0.4635, 0.2485, 0.3021]], "relaxed_in": "r²SCAN+rVV10", "starting_structure": "a measured one from the Crystallography Open Database"}, "notes_on_the_results": {"notes": ["Band gap by evGW₀: 3.16 eV, direct, at Γ.", "Between the two edge states r²SCAN gives a gap of 1.98 eV, one step of GW from it gives 3.01 and evGW₀ gives 3.16.", "One step keeps only the share Z of the correction, 0.77 at the top and 0.80 at the bottom, and iterating the levels restores part of the rest.", "Convergence: the first step is our DFT code's, extrapolated in its k-mesh and basis, with a remainder that is fitted to higher cutoffs in small cells. What the cycles add to it is VASP's, on 3 k-points with the screening cut off at 100 eV. The numerical error is about ±0.09 eV, its largest part from the first step's extrapolations.", "Spin–orbit coupling narrows r²SCAN's gap by 0.04 eV, which isn't included."], "on_the_method": {"caveats": ["The numerical error is about ±0.09 eV, its largest part from the first step's extrapolations."], "uncertainty_of_the_calculation": {"band gap": "0.09 eV"}}}, "run_times": {"this_calculation": ["Our DFT code, G₀W₀@r²SCAN quasiparticle energies with their ground state (22 atoms, 4 k-points, 1,389 bands, 100 eV screening cutoff): 14 s on 16 vCPUs (AMD EPYC).", "Our DFT code, G₀W₀@r²SCAN quasiparticle energies with their ground state (22 atoms, 15 k-points, 1,389 bands, 100 eV screening cutoff): 2.8 min on 60 vCPUs (Intel Xeon).", "Our DFT code, G₀W₀@r²SCAN quasiparticle energies with their ground state (22 atoms, 3 k-points, 1,389 bands, 100 eV screening cutoff): 65 s on 4 vCPUs (AMD EPYC).", "Our DFT code, G₀W₀@r²SCAN quasiparticle energies with their ground state, 2 runs (22 atoms, 3 k-points): 3.8 min (1,500 bands, 105 eV screening cutoff) and 26 min (2,812 bands, 165 eV screening cutoff) on 16 vCPUs.", "Our DFT code, G₀W₀@r²SCAN quasiparticle energies with their ground state (22 atoms, 3 k-points, 5,418 bands, 260 eV screening cutoff): 99 min on 60 vCPUs (Intel Xeon).", "Our DFT code, r²SCAN+rVV10 single point with band energies (22 atoms, 24 k-points, bands at 6 k-points): 17 s on 16 vCPUs (AMD EPYC).", "Our DFT code, r²SCAN single point (22 atoms, 24 k-points): 23 s on 4 vCPUs (AMD EPYC).", "Our DFT code, r²SCAN single point (22 atoms, 75 k-points): 15 s on 16 vCPUs (AMD EPYC).", "Our DFT code, r²SCAN single point with band energies (22 atoms, 24 k-points, bands at 54 k-points): 36 s on 16 vCPUs (Intel Xeon).", "Our DFT code, r²SCAN single point with band energies, 2 runs (22 atoms, 24 k-points): 18 s (bands at 1 k-point) and 22 s (bands at 5 k-points) on 4 vCPUs (AMD EPYC).", "Our DFT code, r²SCAN+SOC single point with band energies (22 atoms, 24 k-points, with a search for the band edges over many further k-points): 43 s on 16 vCPUs (AMD EPYC)."]}}